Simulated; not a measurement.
{"formula": "Fr(O2)4", "space_group": "Immm", "property": "electric field gradients and quadrupole couplings", "method": {"name": "r²SCAN", "program": "dft", "known_error": "In our tests on 74 crystals, none a known magnet or with a U, 83 quadrupole couplings lay typically 10% from the measured ones, but small ones can be far off, and in four salts with nearly degenerate d orbitals Fe's Mössbauer splittings were mostly 1.6 to 3 times too large."}, "notes": ["The gradients are for atoms at rest. Vzz is the tensor's principal value of largest size. A coupling is the size of eQVzz/h, for the isotope's tabulated quadrupole moment Q (Stone, IAEA, INDC(NDS)-0833, 2021). A site's number counts its element's sites in the structure's order.", "We haven't compared a gradient at Fr with measurement, so the known error doesn't cover it.", "The gradients are those of the magnetic state, whose order, uneven filling of the orbitals or slight distortion can give a site a gradient or an asymmetry that the structure's symmetry forbids. Where it makes a site's atoms differ, the largest is given. An NQR line leaves out the hyperfine field of that order, which would split it.", "The values leave out spin–orbit coupling.", "The remaining notes are on the crystal's structure and ground state.", "Nearly all the compounds of Fr from which the hull is built are copies of like elements' compounds, so a missing competing phase is likelier than usual.", "Where the moments lie on non-metals, the gap in r²SCAN can be far narrower than a hybrid functional's.", "r²SCAN can choose the wrong magnetic order, or give one to a crystal that really has none."], "caution": "The crystal's structure or ground state is in some doubt; see the notes after the results.", "values": {"sites": {"Fr": {"Vzz_1e21_V_per_m2": 11.3, "asymmetry": 0.45}, "O1": {"Vzz_1e21_V_per_m2": 17.2, "asymmetry": 0.71, "Vzz_axis": "along c (towards a neighbouring O)", "isotope": "17O", "quadrupole_coupling_size_MHz": 10.6, "highest_NQR_line_MHz": 2.95}, "O2": {"Vzz_1e21_V_per_m2": 15.6, "asymmetry": 0.05, "Vzz_axis": "along c (towards a neighbouring O)", "isotope": "17O", "quadrupole_coupling_size_MHz": 9.67, "highest_NQR_line_MHz": 2.9}}}, "structure": {"cell": {"a": 6.439, "b": 6.63, "c": 7.05}, "sites": [["Fr", "2a", 0, 0, 0], ["O", "8l", 0, 0.3108, 0.4117], ["O", "8m", 0.2559, 0, 0.4134]], "relaxed_in": "r²SCAN", "starting_structure": "a guess, made by putting other elements into another crystal's structure, with its cell estimated from like compounds, by learned potentials and a fit to DFT's volumes"}, "ground_state": {"method": "r²SCAN", "program": "dft", "energy_above_hull_meV_per_atom": 0, "magnetic_order": "ferrimagnetic", "kind_of_order_is_decided_in_this_method": false}, "notes_on_the_results": {"notes": ["By Löwdin's projections, O1's p orbital along the axis of Vzz holds 1.15 electrons, and the two across it 1.58 each on average; O2's p orbital along the axis of Vzz holds 1.16 electrons, and the two across it 1.53 each on average. These counts move charge from anions to cations, so they compare only between sites with like neighbours, and to about 0.03 electron. In our tests such counts followed large changes of a gradient, but not always those of about 10%.", "The remaining notes are on the crystal's structure and ground state.", "The crystal's relaxation began in space group C2 with 9 atoms in the primitive cell, and ended within 0.03 Å of the higher symmetry of space group Immm.", "Started from a learned potential's guess instead, DFT relaxes the crystal into another form, with space group Immm and 16.54 Å³ per atom, which is 4 meV per atom lower.", "The magnetic order is undecided, since the lowest states are too close to rank with confidence.", "The gap depends on the order: in r²SCAN and on the same k-points, another state, with opposed spins and no net moment, has a gap that is 0.12 eV narrower."]}, "run_times": {"this_property": ["r²SCAN single point with electric field gradients (18 atoms, 147 k-points, spin-polarised): 63 s on 16 vCPUs (Intel Xeon).", "r²SCAN single point (18 atoms, 147 k-points, spin-polarised): 2.8 min on 16 vCPUs (Intel Xeon).", "Together these used 62 vCPU-minutes."]}}